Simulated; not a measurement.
{"formula": "Mn2Pd3", "space_group": "I4/mmm", "property": "plasma frequency and Fermi velocity", "method": {"name": "r²SCAN", "program": "Our DFT code and BoltzTraP2 26.3.1", "known_error": "In our tests on 28 metals, its plasma frequencies missed the measured ones by 13% in the median and were mostly too high, most of all in the magnets Fe and FeSn, at 1.7 and 2.6 times the measured."}, "notes": ["BoltzTraP2 interpolated the bands from 624 irreducible k-points. The sums over the Fermi surface are at 300 K, without spin–orbit coupling, averaged over magnetic domains. The plasma frequency is Drude's, unscreened. All electrons are taken to have one mean free path λ, which isn't calculated. Correlations that make electrons heavier are left out.", "These are the figures of the magnetic order that is given, and can change much with that order.", "The remaining notes are on the crystal's structure and ground state.", "r²SCAN can give a metal moments that are too large, or that the real one lacks, and can choose the wrong order.", "r²SCAN's large moments on Mn made several metals' volumes over 5% too large in our tests."], "structure": {"cell": {"a": 2.85, "c": 18.179}, "sites": [["Mn", "4e", 0, 0, 0.3997], ["Pd", "2a", 0, 0, 0], ["Pd", "4e", 0, 0, 0.1953]], "relaxed_in": "r²SCAN", "starting_structure": "a calculated one from the Alexandria database"}, "values": {"plasma_frequency_eV": 3.91, "rms_fermi_velocity_1e5_m_per_s": 5.58, "resistivity_times_mean_free_path_1e-16_ohm_m2": 19.6, "lowest_plasma_frequency_eV": 3.57, "highest_plasma_frequency_eV": 4.07, "resistivity_times_mean_free_path_along_best_axis_1e-16_ohm_m2": 17.9, "resistivity_times_mean_free_path_along_worst_axis_1e-16_ohm_m2": 24.1}, "ground_state": {"method": "r²SCAN", "program": "our DFT code", "energy_above_hull_meV_per_atom": 18, "magnetic_order": "antiferromagnetic"}, "repeats": [{"of": "a sum over the Fermi surface", "report": ["Fermi surface at 300 K, on the structure that our DFT code relaxed, by BoltzTraP2 on VASP's bands in r²SCAN without spin–orbit coupling, averaged over magnetic domains.", "The plasma frequency is 4.04 eV in the ab plane and 3.53 along c, with a root mean square of 3.88. The root-mean-square velocity is 5.56 × 10⁵ m/s. On its own k-mesh and at 300 K, this sum has 0.28 states per eV and atom at the Fermi level.", "With one mean free path for all electrons, the resistivity times that path is 18.0 × 10⁻¹⁶ Ω m² in the ab plane and 25.3 along c, with a harmonic mean of 19.9.", "Each run chooses its own uniform k-mesh, which here has 1,512 points, so part of any difference from another run may be the mesh's."], "run_times": {"this_calculation": ["BoltzTraP2, band interpolation and Boltzmann transport, 2 runs (10 atoms, 10 bands): 10 s (102 irreducible k-points) and 11 s (258 irreducible k-points) on 4 vCPUs (AMD EPYC)."]}}], "notes_on_the_results": {"notes": ["The plasma frequency is 4.07 eV in the ab plane and 3.57 along c, with a root mean square of 3.91. On their own k-mesh, these sums have 0.28 states per eV and atom at the Fermi level.", "The resistivity times λ is 17.9 × 10⁻¹⁶ Ω m² in the ab plane and 24.1 along c, with a harmonic mean of 19.6."]}, "run_times": {"this_property": ["Our DFT code, r²SCAN single point with band energies, 6 runs (10 atoms, 576 k-points, spin-polarised): from 15 s (bands at 102 k-points) to 52 s (bands at 320 k-points) on 16 vCPUs, summing to 3.0 min.", "BoltzTraP2, band interpolation and Boltzmann transport, 3 runs (10 atoms, 10 bands): from 10 s (102 irreducible k-points) to 12 s (624 irreducible k-points) on 4 vCPUs (AMD EPYC), summing to 33 s.", "Together these used 51 vCPU-minutes."]}}